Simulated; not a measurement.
{"formula": "CsKHfO3", "space_group": "Cmcm", "property": "band gap", "method": {"name": "HSE06, without phonons or spin–orbit coupling, but for the values that name the coupling", "program": "dft", "known_error": "In our tests on crystals other than halides to which it gave 4 to 6 eV, HSE06 missed 14 measured band gaps by 0.4 eV on average, nearly always too narrow, and 28 edges of absorption by as much, either way."}, "notes": ["The change that spin–orbit coupling makes to the gap is from HSE06 made self-consistent with it.", "Coordinates of k are in the reciprocal axes of the conventional cell."], "structure": {"cell": {"a": 6.488, "b": 12.452, "c": 5.928}, "sites": [["Cs", "4c", 0, 0.2387, 0.25], ["K", "4c", 0, 0.9172, 0.25], ["Hf", "4c", 0, 0.5498, 0.25], ["O", "4c", 0, 0.7033, 0.25], ["O", "8e", 0.2971, 0, 0]], "relaxed_in": "r²SCAN", "starting_structure": "a calculated one, made by putting other elements into a structure from the Materials Project or the Crystallography Open Database and relaxing it with the learned potential PET-OMat"}, "values": {"band_gap_eV": 5.11, "gap_type": "indirect", "valence_top_at": "zone-boundary point k = (0, 1, 0)", "conduction_bottom_at": "Γ", "least_direct_gap_eV": 5.15, "least_direct_gap_at": "Γ", "band_gap_with_spin_orbit_eV": 5.11, "least_direct_gap_with_spin_orbit_eV": 5.14}, "ground_state": {"method": "r²SCAN", "program": "dft", "energy_above_hull_meV_per_atom": 0, "band_gap_eV": 4.29, "band_gap_with_spin_orbit_eV": 4.29, "magnetic_order": "none"}, "run_times": {"this_property": ["HSE06 single point with band energies, 2 runs (12 atoms): 7 s (3×3×3 k-mesh, bands at 1 k-point) and 10 s (36 k-points, bands at 4 k-points) on 16 vCPUs (AMD EPYC).", "HSE06+SOC single point with band energies (12 atoms, 3×3×3 k-mesh, bands at 1 k-point): 55 s on 16 vCPUs (AMD EPYC).", "Together these used 19 vCPU-minutes."]}}